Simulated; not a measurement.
{"formula": "La4PdSn8", "space_group": "Pmm2", "property": "electric field gradients and quadrupole couplings", "method": {"name": "r²SCAN", "program": "our DFT code", "known_error": "In our tests on 74 crystals, 83 quadrupole couplings of various elements lay typically 10% from the measured ones, and within 25% four times in five, though small ones can be far off."}, "notes": ["The gradients are for atoms at rest. Vzz is the tensor's principal value of largest size. A coupling is the size of eQVzz/h, for the isotope's tabulated quadrupole moment Q (Stone, IAEA, INDC(NDS)-0833, 2021). A site's number counts its element's sites in the structure's order.", "Spin–orbit coupling is left out, which can move the gradients at and beside Sn. In our tests it moved some heavy elements' by next to nothing, and Bi's in Bi₂Se₃ by over half.", "The gradient at Pd is what is left of large parts that cancel. In our repeats of gradients over 0.3 × 10²¹ V/m² that passed our other checks, our DFT code's and VASP's sizes differed by over a quarter at 3 of 36 sites of Pd and 12 of 55 of Pt."], "caution": "Some of these results are doubtful; see the notes after them.", "structure": {"cell": {"a": 4.495, "b": 4.574, "c": 18.14}, "sites": [["La", "1a", 0, 0, 0], ["La", "1b", 0, 0.5, 0.4936], ["La", "1c", 0.5, 0, 0.2065], ["La", "1d", 0.5, 0.5, 0.707], ["Pd", "1a", 0, 0, 0.7858], ["Sn", "1a", 0, 0, 0.3543], ["Sn", "1a", 0, 0, 0.6414], ["Sn", "1b", 0, 0.5, 0.1587], ["Sn", "1b", 0, 0.5, 0.8645], ["Sn", "1c", 0.5, 0, 0.5403], ["Sn", "1c", 0.5, 0, 0.8646], ["Sn", "1d", 0.5, 0.5, 0.0544], ["Sn", "1d", 0.5, 0.5, 0.3456]], "relaxed_in": "r²SCAN", "starting_structure": "a calculated one from the Alexandria database"}, "values": {"sites": {"La1": {"Vzz_1e21_V_per_m2": -3.79, "asymmetry": 0.75, "Vzz_axis": "along a", "isotope": "139La", "quadrupole_coupling_size_MHz": 18.9, "highest_NQR_line_MHz": 3.81}, "La2": {"Vzz_1e21_V_per_m2": -1.82, "asymmetry": 0.44, "Vzz_axis": "along a", "isotope": "139La", "quadrupole_coupling_size_MHz": 9.08, "highest_NQR_line_MHz": 1.91}, "La3": {"Vzz_1e21_V_per_m2": -1.84, "asymmetry": 0.61, "Vzz_axis": "along a", "isotope": "139La", "quadrupole_coupling_size_MHz": 9.19, "highest_NQR_line_MHz": 1.89}, "La4": {"Vzz_1e21_V_per_m2": 2.84, "asymmetry": 0.99, "isotope": "139La", "quadrupole_coupling_size_MHz": 14.2, "highest_NQR_line_MHz": 2.72}, "Pd": {"Vzz_1e21_V_per_m2": 0.97, "asymmetry": 0.83, "isotope": "105Pd", "quadrupole_coupling_size_MHz": 15.5, "highest_NQR_line_MHz": 4.23}, "Sn1": {"Vzz_1e21_V_per_m2": -22.2, "asymmetry": 0.12}, "Sn2": {"Vzz_1e21_V_per_m2": -8.19, "asymmetry": 0.51}, "Sn3": {"Vzz_1e21_V_per_m2": -17.5, "asymmetry": 0.82}, "Sn4": {"Vzz_1e21_V_per_m2": -20.9, "asymmetry": 0.89}, "Sn5": {"Vzz_1e21_V_per_m2": -17.9, "asymmetry": 0.49}, "Sn6": {"Vzz_1e21_V_per_m2": 23.0, "asymmetry": 0.8}, "Sn7": {"Vzz_1e21_V_per_m2": -16.1, "asymmetry": 0.76}, "Sn8": {"Vzz_1e21_V_per_m2": -24.0, "asymmetry": 0.11}}}, "ground_state": {"method": "r²SCAN", "program": "our DFT code", "energy_above_hull_meV_per_atom": 20, "magnetic_order": "none"}, "notes_on_the_results": {"notes": ["At Pd, Sn1, Sn2, Sn3, Sn4, Sn5, Sn6, Sn7 and Sn8, a coarser mesh of k-points may change the gradient by up to a quarter, or by 0.04 × 10²¹ V/m² where it is small.", "Where the asymmetry is near 1, Vzz's sign and axis say little."]}, "run_times": {"this_property": ["Our DFT code, r²SCAN single point with electric field gradients, 2 runs (13 atoms): 12 s (224 k-points) and 39 s (504 k-points) on 16 vCPUs (AMD EPYC)."]}}